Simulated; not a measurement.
{"formula": "GeTe", "space_group": "Fm-3m", "property": "relaxed structure and ground state", "method": {"name": "PBE", "program": "dft", "in_general": "The crystal is relaxed with density functional theory in a plane-wave PAW code, using PBE, a GGA functional, with spin. DFT starts from a learned potential's guess (PET-MAD or PET-OMat) where that lies near the starting structure, and from the starting structure too where the guess goes far. A few collinear magnetic orders are tried wherever a moment survives, and the relaxation keeps the starting symmetry unless such an order lowers it. All this is at 0 K, for perfectly ordered crystals, without zero-point energy, spin–orbit coupling, a Hubbard U or long-range dispersion forces.", "caveats": ["Spin–orbit coupling, which is left out, may narrow or close this gap. In our tests on 257 tellurides, pooled over methods from PBE and r²SCAN to hybrids and G₀W₀, it took 0.2 eV off the gap in the median, and up to 0.6.", "At room temperature the crystal is rhombohedral, so a measurement may be of that form and not of this one."]}, "values": {"volume_Å3_per_atom": 27.19, "density_g_per_cm3": 6.11, "formation_energy_eV_per_atom": -0.073, "band_gap_eV": 0.38, "least_direct_gap_eV": 0.38, "magnetic_order": "none"}, "structure": {"cell": {"a": 6.014}, "sites": [["Ge", "4a", 0, 0, 0], ["Te", "4b", 0.5, 0.5, 0.5]], "relaxed_in": "PBE", "starting_structure": "a calculated one from the Materials Project", "before_relaxation": {"space_group": "Fm-3m", "cell": {"a": 6.009}, "sites": [["Ge", "4a", 0, 0, 0], ["Te", "4b", 0.5, 0.5, 0.5]]}}, "notes_on_the_results": {"notes": ["Relaxed GeTe: space group Fm-3m, 2 atoms in the primitive cell, 27.19 Å³ per atom, 6.11 g/cm³", "Neighbours: Ge has 6 Te at 3.01 Å [GeTe₆ octahedron]. Te has 6 Ge at 3.01 Å.", "Formation energy: −0.073 eV per atom, from Ge (space group Fd-3m) and trigonal Te (space group P3_121).", "Magnetism: no moments survive from a start with parallel spins.", "Band gap (PBE): 0.38 eV, direct, at L. Spin–orbit coupling, which is left out, may narrow or close this gap. In our tests on 257 tellurides, pooled over methods from PBE and r²SCAN to hybrids and G₀W₀, it took 0.2 eV off the gap in the median, and up to 0.6."]}, "run_times": {"this_calculation": ["PBE single point, 2 runs (2 atoms): 2 s (9×9×9 k-mesh) and 3 s (6×6×6 k-mesh, spin-polarised) on 4 vCPUs (Intel Xeon).", "PBE relaxation (2 atoms, 7×7×7 k-mesh, 4 steps): 5 s on 4 vCPUs (Intel Xeon).", "PBE single point with band energies, 6 runs (2 atoms, 432 k-points): from 1 s (bands at 30 k-points) to 2 s (bands at 84 k-points) on 4 vCPUs (AMD EPYC), summing to 7 s.", "Together these used 68 vCPU-seconds."]}}